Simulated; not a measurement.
{"formula": "Sc4MgRh2Ga", "space_group": "R-3m", "property": "electric field gradients and quadrupole couplings", "method": {"name": "r²SCAN", "program": "dft", "known_error": "In our tests on 74 crystals, 83 quadrupole couplings of various elements lay typically 10% from the measured ones, and within 25% four times in five, though small ones can be far off."}, "notes": ["The gradients are for atoms at rest. Vzz is the tensor's principal value of largest size. A coupling is the size of eQVzz/h, for the isotope's tabulated quadrupole moment Q (Stone, IAEA, INDC(NDS)-0833, 2021). A site's number counts its element's sites in the structure's order."], "caution": "Some of these results are doubtful; see the notes after them.", "structure": {"cell": {"a": 4.677, "c": 23.164}, "sites": [["Sc", "6c", 0, 0, 0.1274], ["Sc", "6c", 0, 0, 0.378], ["Mg", "3a", 0, 0, 0], ["Rh", "6c", 0, 0, 0.2536], ["Ga", "3b", 0, 0, 0.5]], "relaxed_in": "r²SCAN", "starting_structure": "a calculated one from the Alexandria database"}, "values": {"sites": {"Sc1": {"Vzz_1e21_V_per_m2": 0.27, "asymmetry": 0.0, "isotope": "45Sc", "quadrupole_coupling_size_MHz": 1.46, "highest_NQR_line_MHz": 0.312}, "Sc2": {"Vzz_1e21_V_per_m2": -0.55, "asymmetry": 0.0, "isotope": "45Sc", "quadrupole_coupling_size_MHz": 2.93, "highest_NQR_line_MHz": 0.628}, "Mg": {"Vzz_1e21_V_per_m2": -0.48, "asymmetry": 0.0, "isotope": "25Mg", "quadrupole_coupling_size_MHz": 2.32, "highest_NQR_line_MHz": 0.697}, "Rh": {"Vzz_1e21_V_per_m2": -1.18, "asymmetry": 0.0}, "Ga": {"Vzz_1e21_V_per_m2": 1.31, "asymmetry": 0.0, "Vzz_axis": "along c (towards a neighbouring Sc)", "isotope": "69Ga", "quadrupole_coupling_size_MHz": 5.41, "highest_NQR_line_MHz": 2.7}}}, "ground_state": {"method": "r²SCAN", "program": "dft", "energy_above_hull_meV_per_atom": 89, "magnetic_order": "none"}, "notes_on_the_results": {"notes": ["By Löwdin's projections, Ga's p orbital along the axis of Vzz holds 0.97 electrons, and the two across it 0.98 each on average. These counts move charge from anions to cations, so they compare only between sites with like neighbours, and to about 0.03 electron. In our tests an imbalance of under 0.2 electron followed the gradient poorly.", "At Sc1, Sc2, Mg and Rh, a coarser mesh of k-points may change the gradient by up to a quarter, or by 0.04 × 10²¹ V/m² where it is small."]}, "run_times": {"this_property": ["r²SCAN single point with electric field gradients, 2 runs (8 atoms): 9 s (1,372 k-points) and 15 s (2,916 k-points) on 16 vCPUs (AMD EPYC).", "r²SCAN single point (8 atoms, 784 k-points): 28 s on 4 vCPUs (AMD EPYC).", "Together these used 8.3 vCPU-minutes."]}}